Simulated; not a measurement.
{"formula": "Cs3KSb2O5", "space_group": "Cm", "property": "relaxed structure and formation energy", "method": {"name": "r²SCAN+rVV10", "program": "dft"}, "notes": ["The values with spin–orbit coupling rest on a further run, with no atom moved. All the others leave it out.", "The hull is built from a list of measured and predicted phases of these elements, in the same method. Most of those were relaxed by a learned potential and then loosely by DFT, which in a few left the potential's cell as it was.", "A label such as Cs1 counts that element's sites, in the structure's order.", "The formation energy is relative to bcc Cs, bcc K, rhombohedral Sb and O₂ molecules.", "Our list of phases has no other structure of this formula, so none was compared.", "The gap in r²SCAN+rVV10 is typically 20 to 30% too narrow, by our tests."], "structure": {"cell": {"a": 10.647, "b": 6.636, "c": 7.881, "beta": 96.17}, "sites": [["Cs", "2a", 0, 0, 0], ["Cs", "2a", 0.3321, 0, 0.3426], ["Cs", "2a", 0.6637, 0, 0.6616], ["K", "2a", 0.9963, 0, 0.5003], ["Sb", "2a", 0.3536, 0, 0.8258], ["Sb", "2a", 0.6483, 0, 0.1843], ["O", "2a", 0.512, 0, 0.9888], ["O", "4b", 0.0923, 0.2767, 0.3092], ["O", "4b", 0.3964, 0.2228, 0.69]], "relaxed_in": "r²SCAN+rVV10", "before_relaxation": {"source": "a calculated one from the Open Quantum Materials Database", "space_group": "Cm", "cell": {"a": 10.526, "b": 6.753, "c": 8.036, "beta": 96.92}, "sites": [["Cs", "2a", 0, 0, 0], ["Cs", "2a", 0.3286, 0, 0.3499], ["Cs", "2a", 0.6634, 0, 0.655], ["K", "2a", 0.9952, 0, 0.5018], ["Sb", "2a", 0.3571, 0, 0.8319], ["Sb", "2a", 0.6506, 0, 0.1885], ["O", "2a", 0.5317, 0, 0.9722], ["O", "4b", 0.0841, 0.2768, 0.3031], ["O", "4b", 0.3904, 0.2222, 0.6913]]}}, "values": {"formation_energy_eV_per_atom": -1.689, "energy_above_hull_meV_per_atom": 19, "cohesive_energy_eV_per_atom": 3.79, "band_gap_eV": 2.73, "gap_is_direct": true, "least_direct_gap_eV": 2.73, "density_g_per_cm3": 4.57, "volume_Å3_per_atom": 25.16, "magnetic_order": "none", "formation_energy_with_spin_orbit_eV_per_atom": -1.685, "band_gap_with_spin_orbit_eV": 2.72, "least_direct_gap_with_spin_orbit_eV": 2.72, "dimensions_of_bonding": 3, "is_polar": true, "nearest_neighbours_Å": {"Sb–O": 1.91, "K–O": 2.65, "Cs–O": 3.07}, "neighbours": {"Cs1": "6 O (2 at 3.12, 2 at 3.16 and 2 at 3.32 Å)", "Cs2": "7 O at 3.12 to 3.55 Å", "Cs3": "7 O at 3.07 to 3.24 Å", "K": "4 O (2 at 2.65 and 2 at 2.66 Å) [KO₄ square]", "Sb1 and Sb2": "3 O at 1.91 to 2.01 Å [SbO₃ trigonal pyramid]", "O1": "2 Sb at 2.00 and 2.01 Å (170° apart) and 4 Cs (1 at 3.19, 2 at 3.32 and 1 at 3.55 Å)", "O2 and O3": "1 Sb at 1.91 Å, 1 K at 2.65 to 2.66 Å and 4 Cs at 3.07 to 3.24 Å"}, "shortest_distances_of_other_pairs_Å": {"Cs–Sb": 3.67, "Cs–K": 3.89, "Sb–Sb": 3.99}, "lowest_mixture_of_other_formulas": [{"formula": "Cs4Sb2O5", "space_group": "Pnma", "share_of_atoms": 0.75, "formation_energy_eV_per_atom": -1.707, "structure_is_by_analogy": true}, {"formula": "K4Sb2O5", "space_group": "Pnma", "share_of_atoms": 0.25, "formation_energy_eV_per_atom": -1.714, "structure_is_from": "the Materials Project"}], "energy_above_that_mixture_meV_per_atom": 19}, "notes_on_the_results": {"notes": ["DFT reaches this structure both by itself and after a learned potential has taken the relaxation's first steps. No distortion of lower symmetry was looked for, except any that an order of spins or orbitals brings, so the crystal may be unstable against one.", "Through its 3 O, each Sb shares a corner with 1 Sb (Sb–O–Sb 170°). That count leaves out Cs and K.", "No moments survive from a start with parallel spins.", "The band gap is direct, at Γ."], "on_the_method": {"known_error": "On compounds with a large volume per atom in our tests, it missed measured formation enthalpies by 0.06 eV per atom and volumes by 1.7% on average. Its competing phases and elements may have used any of our builds. Put on one zero, their energies agreed within 0.13 meV per atom in nine of ten, but about one magnetic run in fifty ended in another state."}}, "run_times": {"relaxation_and_ground_state": ["The learned potential PET-MAD, first guess at the structure, which DFT may not use (11 atoms): 13 s on 4 vCPUs (AMD EPYC).", "r²SCAN+rVV10 single point, 3 runs (11 atoms): from 6 s (24 k-points) to 32 s (36 k-points, spin-polarised) on 4 vCPUs, summing to 70 s.", "r²SCAN+rVV10 single point (11 atoms, 144 k-points): 10 s on 16 vCPUs (Intel Xeon).", "r²SCAN+rVV10 relaxation (11 atoms, 36 k-points, 8 steps): 42 s on 16 vCPUs (Intel Xeon).", "r²SCAN+rVV10 relaxation (11 atoms, 24 k-points, 6 steps): 10 s on 4 vCPUs (AMD EPYC).", "r²SCAN+rVV10 single point with band energies (11 atoms, 36 k-points, bands at 77 k-points): 11 s on 16 vCPUs (Intel Xeon).", "r²SCAN+rVV10 single point with band energies (11 atoms, 36 k-points, bands at 11 k-points): 8 s on 4 vCPUs (AMD EPYC).", "r²SCAN+rVV10+SOC single point with band energies (11 atoms, 24 k-points, bands at 10 k-points): 19 s on 16 vCPUs (Intel Xeon).", "Together these used 29 vCPU-minutes."]}}